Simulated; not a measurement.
{"formula": "SiC", "space_group": "P6_3mc", "property": "point defect", "of": {"defect": "Ti on Si's site", "site": ["Si", "2b", "1/3", "2/3", 0.4376]}, "method": {"name": "r²SCAN supercell at one k-point, searched from several starting structures in PBEsol, corrected for its size, and set against HSE06's band edges", "program": "VASP 6.6.1, with our DFT code for the band edges and the permittivity, and pydefect 0.10.1 for the correction", "known_error": "Twenty-nine levels of Ti to Cu, nearly all in tetrahedral semiconductors, were 0.2 eV from measured ones on average, but both in gaps of over 3.5 eV were 0.8 too high; formation energies were 0.5 eV off for Schottky and Frenkel pairs, nearly all in halides, and a like calculation of neutral oxygen vacancies was 0.8 eV off."}, "notes": ["An electron that might trap itself beside it wasn't sought. Only the nearest neighbours are listed, so longer bonds may be left out.", "The remaining notes are on the crystal's structure and ground state.", "The gap in r²SCAN is typically 20 to 30% too narrow, by our tests."], "caution": "Some of these results are doubtful; see the notes after them.", "structure": {"cell": {"a": 3.078, "c": 40.289}, "sites": [["Si", "2a", 0, 0, 0], ["Si", "2a", 0, 0, 0.125], ["Si", "2a", 0, 0, 0.2501], ["Si", "2b", "1/3", "2/3", 0.0625], ["Si", "2b", "1/3", "2/3", 0.3125], ["Si", "2b", "1/3", "2/3", 0.4376], ["Si", "2b", "1/3", "2/3", 0.6876], ["Si", "2b", "1/3", "2/3", 0.8751], ["C", "2a", 0, 0, 0.0469], ["C", "2a", 0, 0, 0.1719], ["C", "2a", 0, 0, 0.297], ["C", "2b", "1/3", "2/3", 0.1095], ["C", "2b", "1/3", "2/3", 0.3594], ["C", "2b", "1/3", "2/3", 0.4844], ["C", "2b", "1/3", "2/3", 0.7346], ["C", "2b", "1/3", "2/3", 0.9221]], "relaxed_in": "r²SCAN", "starting_structure": "a calculated one from the Materials Project"}, "values": {"stable_charges": null, "transition_levels": null, "formation_energy_with_fermi_level_at_valence_band_top_eV": null, "formation_energy_with_fermi_level_in_mid_gap_eV": null}, "ground_state": {"method": "r²SCAN", "program": "our DFT code", "energy_above_hull_meV_per_atom": 0, "magnetic_order": "none"}, "notes_on_the_results": {"notes": ["Charges from +2 to −2 were calculated, in a supercell of 288 atoms whose images lie 9.2 Å apart. There, at one mean-value k-point, away from Γ, VASP relaxed 17 defect structures with PBEsol, and then, with r²SCAN, the best at each charge that the defect held. A relaxation stops, often at its first step in the second functional, once it is predicted to gain under 4 meV more in the first or 8 meV in the second, and that gain is counted. One that runs out of steps may have up to 50 meV left. The size correction (after Kumagai and Oba) uses a static permittivity of 9.8 to 10.3 by axis. Of three sites it is on the one that is lowest at a charge of 0, by 0.05 and 0.07 eV in PBEsol. Its other charges were started only there, and on another site its levels may differ. Of the eight sites that Si has, only three were calculated.", "The band edges are HSE06's, by our DFT code, 2.9 eV apart. Aligned by the mean electrostatic potential, HSE06's valence-band top lies 0.49 eV below r²SCAN's, and its conduction-band bottom 0.03 eV above r²SCAN's, whose gap is 2.35 eV with the supercell's settings. Unless it is said below, a deep level stays put while those edges move, so its depth changes by that edge's shift.", "The defect's levels aren't settled, since at a charge of +2 a run didn't finish or didn't settle.", "The study goes on without counting those runs of the defect, so none of the numbers below is settled. That leaves no calculated state at a charge of +2, though one there may be stable. It may lie far lower, so any formation energy below may be far too high, and any charge beyond those that were calculated is a guess. The states that are counted give no level in the gap.", "At a charge of 0, it has 4 C at 1.98 to 2.01 Å, where Si had 4 C at 1.89 Å.", "Formation energy, not settled: 2.43 eV with the Fermi level in mid-gap (2.43 eV at the valence-band top and 2.43 eV at the conduction-band bottom), under the conditions of growth that favour the defect most, with chemical potentials, counted from the elements at 0 K, of −1.50 eV for Ti and −0.14 eV for Si, in equilibrium with solid TiC from the Materials Project.", "At a charge of +2 at least one starting structure didn't settle, or rearranged the whole cell, and is left out. Where Ti has a partly filled d or f shell, its levels are less sure, since r²SCAN misplaces such a shell.", "These further numbers aren't settled. A state at a charge of −2 isn't counted, since a carrier is too loosely held for this method to be trusted on its energy. If it is counted, then by r²SCAN's own states, at 0, −1 and −2, (0/−2) lies 0.09 eV below the conduction-band bottom. A carrier in a wide orbital is counted from its band edge there, and moves with it from r²SCAN to HSE06. The energy of so spread an electron depends on the cell. At its one k-point, the perfect crystal's lowest empty level lies 0.29 eV above the conduction-band bottom.", "The remaining notes are on the crystal's structure and ground state.", "One structure of this formula that might lie lower, SiC (a second form in space group R3m, with 98 atoms in its primitive cell), went uncalculated, so the energy above the hull may be too low."]}, "run_times": {"this_property": ["Our DFT code, r²SCAN single point (32 atoms, 64 k-points): 8 s on 4 vCPUs (AMD EPYC).", "Our DFT code, HSE06 single point (32 atoms, 64 k-points): 62 s on 16 vCPUs (AMD EPYC).", "Our DFT code, r²SCAN single point with band energies (32 atoms, 100 k-points, bands at 4 k-points): 11 s on 4 vCPUs (AMD EPYC).", "Our DFT code, r²SCAN DFPT Γ-point phonons, permittivity and Born charges with their ground state (32 atoms, 64 k-points, further k-points of its own for the field's response): 94 s on 16 vCPUs (AMD EPYC).", "pydefect, finite-size charge corrections, 16 runs: 4 to 51 s each on 4 vCPUs, summing to 2.3 min.", "Its runs, timed or not, include those on the perfect crystal, and any on an element, but not those behind its hull of competing phases."]}}